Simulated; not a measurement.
{"formula": "YMn2Si3", "space_group": "Cmcm", "property": "magnetic ground state among collinear orders", "method": {"name": "r²SCAN", "program": "dft", "known_error": "On metals of V to Ni other than oxides and halides in our tests, it told rightly whether a magnet has a net moment or is an antiferromagnet in 82 of 96, made strong magnets' net moments 14% too large on average, and gave moments to 13 of 22 that have no magnetic order. Its competing phases and elements may have used any of our builds. Put on one zero, their energies agreed within 0.13 meV per atom in nine of ten, but about one magnetic run in fifty ended in another state."}, "notes": ["The moments are spins alone, and a site's is that within a sphere whose radius is about 0.4 of its atom's shortest bond.", "A label such as Si2 counts that element's sites, in the structure's order.", "Plain r²SCAN's moments in the antiferromagnetic metals that we tested were about right where the measured ones are large, but 1 to 2 μB too high where those are about 2 μB or less. Plain r²SCAN also gives moments, small or large, to many metals that have no magnetic order."], "caution": "Some of these results are doubtful; see the notes after them.", "values": {"magnetic_order": "antiferromagnetic", "kind_of_order_is_decided_in_this_method": true, "net_moment_μB_per_formula_unit": 0.0, "site_moments_μB": {"Y": [0.1, -0.1], "Mn": [1.98, -1.98], "Si2": [0.08, -0.08, 0.0]}, "list_of_orders": [{"order": "the ground state's order (spins opposed in none of the Mn–Mn pairs at 2.54 Å, half at 3.86 Å and all at 3.89 Å)", "energy_meV_per_magnetic_atom": -62}, {"order": "spins opposed in none of the Mn–Mn pairs at 2.54 Å, none at 3.86 Å and all at 3.89 Å", "energy_meV_per_magnetic_atom": -54}, {"order": "spins opposed in none of the Mn–Mn pairs at 2.54 Å, all at 3.86 Å and none at 3.89 Å", "energy_meV_per_magnetic_atom": -41}, {"order": "spins opposed in none of the Mn–Mn pairs at 2.54 Å, half at 3.86 Å and none at 3.89 Å", "energy_meV_per_magnetic_atom": -32}, {"order": "parallel spins", "energy_meV_per_magnetic_atom": 0}, {"order": "spins opposed in all of the Mn–Mn pairs at 2.54 Å, all at 3.86 Å and all at 3.89 Å", "energy_meV_per_magnetic_atom": 189}]}, "structure": {"cell": {"a": 9.495, "b": 7.486, "c": 5.103}, "sites": [["Y", "4c", 0, 0.1728, 0.25], ["Mn", "8e", 0.2958, 0, 0], ["Si", "4c", 0, 0.5671, 0.25], ["Si", "8g", 0.1848, 0.7808, 0.25]], "relaxed_in": "r²SCAN", "starting_structure": "a calculated one from the Alexandria database"}, "ground_state": {"method": "r²SCAN", "program": "dft", "energy_above_hull_meV_per_atom": 72}, "notes_on_the_results": {"notes": ["By their coarse meshes of k-points, the list's energies can be several meV off.", "Spins are parallel out to 2.55 Å, and opposed in half of the Mn–Mn pairs at 3.84 Å and in all at 3.88 Å. The spins form (110) layers 2.4 to 3.5 Å apart, two up and two down.", "This is the lowest state found from 23 collinear starts. The list's distances and energies, per Mn, are from rougher runs with fewer k-points, on the structure relaxed from parallel spins. With the two compared states relaxed and with the full k-points, this state lies 66 meV per Mn below parallel spins. The list leaves out further states, from −19.7 up.", "In its magnetic order, a distortion shifts atoms by up to 0.03 Å, which is averaged out in the structure that is given."]}}